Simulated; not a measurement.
{"formula": "La3S4", "space_group": "I-43d", "property": "relaxed structure and ground state", "method": {"name": "PBEsol", "program": "dft", "in_general": "The crystal is relaxed with density functional theory in a plane-wave PAW code, using PBEsol, a GGA functional, with spin. DFT starts from a learned potential's guess (PET-MAD or PET-OMat) where that lies near the starting structure, and from the starting structure too where the guess goes far. A few collinear magnetic orders are tried wherever a moment survives, and the relaxation keeps the starting symmetry unless such an order lowers it. All this is at 0 K, for perfectly ordered crystals, without zero-point energy, spin–orbit coupling, a Hubbard U or long-range dispersion forces."}, "values": {"volume_Å3_per_atom": 22.8, "density_g_per_cm3": 5.67, "formation_energy_eV_per_atom": -2.241, "band_gap_eV": 0.0, "magnetic_order": "none"}, "structure": {"cell": {"a": 8.61}, "sites": [["La", "12a", 0.375, 0, 0.25], ["S", "16c", 0.0766, 0.0766, 0.0766]], "relaxed_in": "PBEsol", "starting_structure": "a measured one from the Crystallography Open Database", "before_relaxation": {"space_group": "I-43d", "cell": {"a": 8.73}, "sites": [["La", "12a", 0.375, 0, 0.25], ["S", "16c", 0.075, 0.075, 0.075]]}}, "measured": ["Measured at an unlisted temperature: a = 8.730 Å (Bulletin de la Societe Chimique de France, page 30, 1969; COD 1539565). The relaxed volume is 4.1% smaller. In the measured cell, the relaxed fractional coordinates put every atom within 0.03 Å of its measured place."], "notes_on_the_results": {"notes": ["Relaxed La₃S₄: space group I-43d, 14 atoms in the primitive cell, 22.80 Å³ per atom, 5.67 g/cm³", "Neighbours: La has 8 S (4 at 2.92 and 4 at 3.04 Å). S has 6 La (3 at 2.92 and 3 at 3.04 Å).", "Formation energy: −2.241 eV per atom, from double hcp La (space group P6_3/mmc) and orthorhombic S₈ (space group Fddd).", "Magnetism: no moments. No lower state came from starting with parallel or opposed spins.", "Band gap (PBEsol): none, so it is a metal. The density of states at the Fermi level, averaged over about 0.1 eV, is 0.89 per eV per atom."]}, "run_times": {"this_calculation": ["PBEsol single point, 10 runs (14 atoms): from 9 s (5×5×5 k-mesh, light settings) to 35 s (5×5×5 k-mesh, spin-polarised, light settings) on 4 vCPUs (Intel Xeon), summing to 2.8 min.", "PBEsol single point, 2 runs (28 atoms, spin-polarised, light settings): 16 s (54 k-points) and 62 s (64 k-points) on 16 vCPUs.", "PBEsol relaxation (14 atoms, 5×5×5 k-mesh, 5 steps): 21 s on 4 vCPUs (Intel Xeon).", "PBEsol single point with band energies (14 atoms, 6×6×6 k-mesh, bands at 47 k-points): 26 s on 4 vCPUs (AMD EPYC).", "Together these used 35 vCPU-minutes."]}}